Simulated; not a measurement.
{"formula": "Rb3TlZn2F8", "space_group": "P-3m1", "property": "spin–orbit splittings at the band edges", "method": {"name": "r²SCAN with spin–orbit coupling", "program": "dft", "known_error": "In our tests on 11 semiconductors with no atom heavier than tellurium, r²SCAN's split-off energies were typically 5% under the measured ones (in Carrier and Wei, arXiv:cond-mat/0403409), while its gaps are usually too narrow, and its spin splittings have had only one test against measurement (Sakano et al., arXiv:1205.3005)."}, "notes": ["The bands, and so the gap, were made self-consistent with spin–orbit coupling, with no atom moved.", "The crystal has an inversion, which with time reversal keeps every level twofold, so no band's spins are split.", "The remaining notes are on the crystal's structure and ground state.", "Without spin–orbit coupling, the gap in r²SCAN of a halide of Tl or Pb is typically about 10% too narrow."], "structure": {"cell": {"a": 6.309, "c": 8.167}, "sites": [["Rb", "1a", 0, 0, 0], ["Rb", "2d", "1/3", "2/3", 0.3594], ["Tl", "1b", 0, 0, 0.5], ["Zn", "2d", "1/3", "2/3", 0.818], ["F", "2d", "1/3", "2/3", 0.0443], ["F", "6i", 0.177, 0.823, 0.7143]], "relaxed_in": "r²SCAN", "starting_structure": "a calculated one from the Alexandria database"}, "values": {"r²SCAN_gap_without_the_coupling_eV": 4.36, "r²SCAN_gap_with_the_coupling_eV": 4.27, "valence_top_at": "K", "conduction_bottom_at": "A", "valence_spin_splitting_meV": 0, "valence_spin_splitting_coefficient_α_eV_Å": 0, "conduction_spin_splitting_meV": 0, "conduction_spin_splitting_coefficient_α_eV_Å": 0}, "ground_state": {"method": "r²SCAN", "program": "dft", "energy_above_hull_meV_per_atom": 114, "magnetic_order": "none"}, "notes_on_the_results": {"notes": ["Without the coupling, neither edge is a threefold level that lies clear of the other bands, so no split-off energy is given."]}, "run_times": {"this_property": ["r²SCAN+SOC single point with band energies (14 atoms, 36 k-points, with a search for the band edges over many further k-points): 14 s on 16 vCPUs (Intel Xeon)."]}}